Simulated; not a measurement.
{"subject": "Segregation of Ni to the coincidence interface of Rh(111) with Si-terminated 3C-SiC(111)", "series": ["Guests at the coincidence interface of Rh(111) with Si-terminated 3C-SiC(111), in which the guest changes", "Ni at the interfaces of Rh (fcc), in which the other material or the faces that meet changes"], "method": "Plane-wave PAW r²SCAN, at a cutoff of 480 eV, with no spin–orbit coupling, zero-point energy or entropy. The periodic cell has 156 sites and one guest for every 0.75 nm² of the interface, 9.3 Å from its images. Its size is fixed, and its second interface, whose atoms are held, is 15.2 Å away across the Rh. The learned potential PET-MAD proposed forms at the interface from 19 starts. r²SCAN relaxed 4 of those forms, mostly the likeliest to be lowest. The perfect crystal, in a cell of 108 sites, was searched likewise. The starts had the guest both on sites and in holes, and an atom that it replaces goes to the perfect crystal. A guest beside a vacancy wasn't tried, and a large one may lie lower there. Nor was it tried on the sites of the SiC or inside that, where it may lie lower. Relaxations ran to 0.015 eV/Å, looser than the program's default, on 6 k-points with a Gaussian smearing of 0.25 eV. Each energy is a single point on 33 k-points, at a smearing of 0.15 eV, with a search for lower electronic states, extrapolated to no smearing. In those the program solves a few k-points and interpolates to the rest, which isn't its default, and the search's trials take a coarser mesh. The other cells' meshes are about as dense. The other methods are such single points on r²SCAN's lowest structures, scaled to their own volume of Rh: PBEsol (390 eV, lengths × 0.9943) and RPBE (390 eV, lengths × 1.0142). Neighbours are an element's atoms up to 1.25 times as far as its nearest. A segregation energy is a form's energy less that of the guest's lowest form in the perfect crystal, so a negative one means that the interface binds it. Whether the guest would dissolve or precipitate isn't tested.", "known_errors": "In our tests on 6 cases at interfaces, twice the area moved the lowest segregation energy by 0.04 eV on average (8% of the mean size, and at most 0.11 eV), and the change in the work of separation by 0.07 eV on average (8% of the mean size, and at most 0.18 eV). Harder searches on other potentials found a form over 0.05 eV lower, in the bulk or at the interface, in none of 20 random cases, and on the faces in 4 of 20. None of those tests had a compound wire or SiO2. ", "lab_check": "Too few measurements could be compared to pass or fail our segregation energies at interfaces. Against the only one, a loosely measured enthalpy at Al's interface with Al₂O₃, r²SCAN bound the guest too weakly, by 57% of the measured size.", "clean_interface": {"method": "r²SCAN", "surface_cells_of_wire_and_partner": [4, 3], "angle_between_their_shortest_lattice_vectors_deg": 30.0, "wire_strain_percent": 0, "partner_principal_strains_percent": [0.7, 0.7], "wire_thickness_A": 15.2, "partner_thickness_A": 10.2, "wire_atoms_in_a_full_layer": 12, "wire_atoms_added_at_the_interface": 0, "wires_outer_layers": [{"atoms": 12, "spacing_from_the_partners_first_layer_A": 2.18}], "pairs_across_the_interface": {"Rh-C": {"shortest_A": 2.6, "within_2.62_A": {"pairs_per_nm2": 4.0, "mean_A": 2.6}}, "Rh-Si": {"shortest_A": 2.37, "within_3.04_A": {"pairs_per_nm2": 24.0, "mean_A": 2.56}}}, "work_of_separation_J_m2": 4.39, "work_of_parting_one_layer_within_the_wire_J_m2": 3.78, "found_by": "learned potentials' searches over translations and the number of the wire's atoms, with the lowest forms relaxed in r²SCAN. The orientation and termination were chosen, and the interface was kept sharp."}, "in_the_perfect_crystal": [{"form": "in place of Rh", "r²SCAN": {"site_without_the_guest": {"neighbours": "12 Rh at a mean 2.69 Å", "Voronoi_volume_A3": 13.7}, "guest_to_neighbours_A": {"Rh": [2.67, 2.67, 2.67, 2.67, 2.67, 2.67, 2.67, 2.67, 2.67, 2.67, 2.67, 2.67]}, "guest_Voronoi_volume_A3": 13.4, "largest_move_of_the_host_A": 0.02, "guest_Bader_charge_e": 0.26, "guest_Hirshfeld_moment_muB": 0.87}, "PBEsol": {"guest_Hirshfeld_moment_muB": 0.0}, "RPBE": {"guest_Hirshfeld_moment_muB": 0.0}}], "at_the_interface": [{"form": "in place of Rh, 3.3 Å from the plane (the tightest site)", "such_places_per_nm2": 4.0, "r²SCAN": {"site_without_the_guest": {"neighbours": "12 Rh at a mean 2.68 Å", "Voronoi_volume_A3": 13.6}, "guest_to_neighbours_A": {"Rh": [2.63, 2.63, 2.63, 2.65, 2.66, 2.66, 2.67, 2.67, 2.67, 2.68, 2.68, 2.68]}, "guest_Voronoi_volume_A3": 13.3, "largest_move_of_the_host_A": 0.04, "guest_Bader_charge_e": 0.26, "guest_Hirshfeld_moment_muB": 0.86, "segregation_energy_eV": -0.11}, "PBEsol": {"guest_Hirshfeld_moment_muB": 0.0}, "RPBE": {"guest_Hirshfeld_moment_muB": 0.0}}, {"form": "in place of Rh, 1.0 Å from the plane", "such_places_per_nm2": 4.0, "r²SCAN": {"site_without_the_guest": {"neighbours": "1 C at a mean 2.60 Å, 9 Rh at a mean 2.72 Å and 3 Si at a mean 2.76 Å", "Voronoi_volume_A3": 14.1}, "guest_to_neighbours_A": {"Rh": [2.62, 2.62, 2.62, 2.69, 2.69, 2.69, 2.71, 2.71, 2.71], "C": [2.72], "Si": [2.83, 2.84, 2.84]}, "guest_Voronoi_volume_A3": 13.9, "largest_move_of_the_host_A": 0.05, "guest_Bader_charge_e": 0.28, "guest_Hirshfeld_moment_muB": 0.9, "segregation_energy_eV": -0.1}}, {"form": "in place of Rh, 3.3 Å from the plane", "such_places_per_nm2": 11.99, "r²SCAN": {"site_without_the_guest": {"neighbours": "12 Rh at a mean 2.69 Å", "Voronoi_volume_A3": 13.8}, "guest_to_neighbours_A": {"Rh": [2.62, 2.64, 2.64, 2.65, 2.65, 2.66, 2.66, 2.66, 2.68, 2.7, 2.7, 2.77]}, "guest_Voronoi_volume_A3": 13.4, "largest_move_of_the_host_A": 0.04, "guest_Bader_charge_e": 0.28, "guest_Hirshfeld_moment_muB": 0.92, "segregation_energy_eV": -0.07}}, {"form": "in place of Rh, 1.1 Å from the plane (the roomiest site)", "such_places_per_nm2": 11.99, "r²SCAN": {"site_without_the_guest": {"neighbours": "1 Si at a mean 2.37 Å and 9 Rh at a mean 2.68 Å", "Voronoi_volume_A3": 14.1}, "guest_to_neighbours_A": {"Si": [2.35], "Rh": [2.61, 2.61, 2.62, 2.65, 2.67, 2.67, 2.68, 2.68, 2.69]}, "guest_Voronoi_volume_A3": 13.7, "largest_move_of_the_host_A": 0.11, "guest_Bader_charge_e": 0.01, "guest_Hirshfeld_moment_muB": 0.0, "segregation_energy_eV": -0.05}}], "lowest_form": {"segregation_energy_eV": {"r²SCAN": -0.11, "PBEsol": -0.1, "RPBE": -0.08}, "agreement": "The methods agree on the sign. In r²SCAN, PBEsol and RPBE the interface binds the guest. They span 0.03 eV, or 27% of the largest."}, "cohesion": {"method": "The cell is parted between its two materials by 13 Å of vacuum, with a dipole correction, and relaxed. The change in the work of separation is the guest's energy on the faces less that in its lowest form at the interface (Rice and Wang's measure), so a positive one strengthens it and a negative one embrittles it. This is ideal brittle parting, with no plasticity, and it matters only as far as the guest gathers there. r²SCAN relaxed 4 of the potential's forms on the faces. The two materials stay joined at the cell's second interface.", "lab_check": "This sort missed its lab check, of the sign of a guest's effect on adhesion. With the guest in the lowest form that counted on either face, r²SCAN (in some cases r²SCAN+rVV10) had the right sign in 12 of 13 cases where it lowers a measured adhesion, and in 6 of 11 where it raises one (3 of 11 before we found values on oxides' faces unsound, and stopped counting them). With the guest kept on the wire's face those were 9 of 13 and 9 of 11. Most of the measurements are loose, and a bare face can be far more reactive than a real one.", "doubts": ["Some of these results are doubtful; see the notes after them."], "with_the_guest_on_the_face_of_the_wire": {"form": "in place of Rh, 2.1 Å beneath the outermost plane of the face of Rh", "r²SCAN": {"site_without_the_guest": {"neighbours": "12 Rh at a mean 2.68 Å", "Voronoi_volume_A3": 13.5}, "guest_to_neighbours_A": {"Rh": [2.6, 2.6, 2.6, 2.67, 2.67, 2.67, 2.67, 2.67, 2.67, 2.67, 2.67, 2.67]}, "guest_Voronoi_volume_A3": 13.2, "largest_move_of_the_host_A": 0.04, "guest_Bader_charge_e": 0.34, "guest_Hirshfeld_moment_muB": 1.04, "change_in_work_function_eV": -0.02, "segregation_energy_eV": -0.22}, "PBEsol": {"guest_Hirshfeld_moment_muB": 0.0}, "RPBE": {"guest_Hirshfeld_moment_muB": 0.65}, "change_in_work_of_separation_eV_per_guest": {"r²SCAN": -0.11, "PBEsol": 0.03, "RPBE": -0.02}, "at_this_coverage": {"r²SCAN": {"J_m2": -0.02, "percent_of_the_clean_work": -0.5}}, "agreement": "In r²SCAN it lowers the work of separation of the interface. In PBEsol and RPBE the value is within 0.05 eV of zero. They span 0.14 eV, or 127% of the largest."}, "with_the_guest_on_the_face_of_the_other_material": {"form": "added, 1.4 Å beyond the outermost plane of the face of SiC", "r²SCAN": {"guest_to_neighbours_A": {"C": [2.12], "Si": [2.26, 2.26, 2.26]}, "largest_move_of_the_host_A": 0.11, "guest_Bader_charge_e": -0.19, "guest_Hirshfeld_moment_muB": 1.53, "change_in_work_function_eV": -0.19}, "PBEsol": {"guest_Hirshfeld_moment_muB": 1.43}, "RPBE": {"guest_Hirshfeld_moment_muB": 1.45}, "at_this_coverage": {"r²SCAN": {"J_m2": 0.03, "percent_of_the_clean_work": 0.7}}}, "notes_on_the_results": {"doubts": ["In r²SCAN, PBEsol and RPBE, on the faces, the cell without the guest is magnetic, and the guest can change its moments.", "The clean Rh parts more easily within itself, so this isn't where the joint would break, and its own atoms may also gain by staying on the other face."]}}, "structure": {"about": "The lowest form at the interface, relaxed in r²SCAN, in Å, from the guest outwards. The interface is normal to z.", "cell": [[8.062, 4.654, 0.0], [-8.062, 4.654, 0.0], [0.0, 0.0, 25.422]], "atoms": "Ni 0.00 0.00 0.00; Rh 1.33 0.78 -2.13; Rh -1.34 0.77 -2.13; Rh 0.01 -1.54 -2.13; Rh -1.34 2.29 0.06; Rh -1.32 -2.31 0.06; Rh 2.66 0.01 0.06; Rh 1.32 -0.74 2.19; Rh -1.30 -0.77 2.19; Rh -0.02 1.52 2.19; Rh 1.35 2.32 0.05; Rh -2.68 0.01 0.05; Rh 1.33 -2.33 0.05; Rh 0.00 3.10 -2.12; Rh -2.68 -1.55 -2.12; Rh 2.69 -1.55 -2.12; Rh 0.00 -3.10 2.38; Rh -2.68 1.55 2.38; Rh 2.69 1.55 2.38; Rh 0.00 1.55 -4.33; Rh 1.34 -0.78 -4.33; Rh -1.34 -0.78 -4.33; Rh -1.34 -3.87 -2.14; Rh -2.68 3.10 -2.14; Rh 4.02 0.77 -2.14; Rh 1.33 -3.88 -2.14; Rh -4.03 0.79 -2.14; Rh -4.01 2.33 0.06; Rh 4.02 2.31 0.06; Rh -0.01 -4.64 0.06; Rh -4.03 -0.76 2.22; Rh 2.67 -3.11 2.22; Rh 1.36 3.87 2.22; Rh 4.04 -0.79 2.22; Si -0.84 1.55 4.42; Si 1.77 -0.05 4.42; Si -0.93 -1.51 4.42; C 0.00 0.00 5.12; Rh 2.69 1.55 -4.33; Rh -2.69 1.55 -4.33; Rh 0.00 -3.10 -4.33; Rh 5.37 0.00 0.02; Rh -5.37 0.00 0.02; Si 1.77 3.15 4.43; Si -3.61 -0.05 4.43; Si 1.85 -3.11 4.43; C -2.69 1.55 4.98; C 2.69 1.55 4.98; C 0.00 -3.11 4.98; Rh -1.34 3.87 -4.33; Rh -2.68 -3.10 -4.33; Rh 4.03 -0.78 -4.33; Rh 1.34 3.88 -4.33; Rh -4.03 -0.78 -4.33; Rh -5.36 -1.56 -2.14; C 0.00 3.10 5.12; C -2.69 -1.56 5.12; C 2.69 -1.56 5.12; Rh 5.36 1.55 2.22; Si 4.45 -1.51 4.43; Rh 0.00 0.00 -6.50; Si 4.53 1.55 4.43; Si 0.00 -0.01 6.99; Rh -1.34 2.33 -6.54; Rh 1.34 2.33 -6.54; Rh 1.35 -2.33 -6.54; Rh -2.69 0.00 -6.54; Rh -1.35 -2.33 -6.54; Rh 2.69 0.00 -6.54; Rh -5.37 1.55 -4.33; Rh 6.73 -0.76 2.21; C 5.37 0.00 5.13; C -5.37 0.00 5.13; Si -2.69 1.55 6.94; Si 2.69 1.55 6.94; Si 0.00 -3.11 6.94; Si 0.00 3.10 6.99; Si -2.69 -1.56 6.99; Si 2.69 -1.56 6.99; C 0.91 1.55 7.59; C -1.80 0.01 7.59; C 0.89 -1.57 7.59; Rh -4.03 2.32 -6.53; Rh 4.03 2.32 -6.53; C -1.80 3.09 7.59; C 3.58 0.01 7.59; C -1.78 -3.11 7.59; Si 7.14 -0.05 4.43; Rh -5.37 0.00 -6.51; Rh 5.37 0.00 -6.51; Si 5.37 -0.01 6.99; Si -5.37 -0.01 7.00; Rh 1.33 0.76 -8.71; Rh -1.33 0.77 -8.71; Rh 0.00 -1.54 -8.71; C -4.47 1.55 7.59; C -4.48 -1.57 7.59; Rh 0.00 3.10 -8.77; Rh 2.69 -1.55 -8.77; Rh -2.69 -1.55 -8.77; Rh -4.04 0.76 -8.71; Rh 4.04 0.77 -8.71; Si 0.90 1.55 9.49; Si -1.80 0.00 9.49; Si 0.89 -1.56 9.49; Si -1.80 3.09 9.49; Si 3.58 0.00 9.49; Si -1.78 -3.11 9.49; C -0.88 1.55 10.10; C 1.78 -0.02 10.10; C -0.90 -1.54 10.10; Rh 5.37 -1.54 -8.71; Rh -5.38 -1.54 -8.71; Rh -8.06 0.00 -6.53; C -7.17 0.00 7.59; Si -4.47 1.55 9.49; Si -4.48 -1.56 9.49; C 1.79 3.11 10.10; C -3.59 -0.02 10.10; C 1.81 -3.11 10.10; Rh -6.70 0.77 -8.71; Rh 6.71 0.76 -8.71; Rh -0.01 1.56 -10.93; Rh -1.35 -0.80 -10.93; Rh 1.36 -0.78 -10.93; C 4.47 -1.54 10.10; C 4.49 1.55 10.10; Rh -2.69 1.55 -10.86; Rh 2.69 1.55 -10.86; Rh 0.00 -3.11 -10.86; Rh 1.34 3.86 -10.93; Rh -4.02 -0.78 -10.93; Rh 2.68 -3.10 -10.93; Rh -1.33 3.87 -10.93; Rh 4.02 -0.80 -10.93; Rh -2.70 -3.10 -10.93; Si -7.17 0.00 9.49; Si -0.90 1.54 12.01; Si 1.79 0.00 12.01; Si -0.89 -1.56 12.01; C 7.16 -0.02 10.10; Si 1.80 3.09 12.01; Si -3.58 0.00 12.01; Si 1.79 -3.11 12.01; C 0.00 -0.01 12.66; C -2.69 1.55 12.50; C 2.69 1.55 12.50; C 0.00 -3.11 12.50; Si 4.47 1.54 12.01; Si 4.48 -1.56 12.01; C 0.00 3.10 12.64; C -2.69 -1.56 12.64; C 2.69 -1.56 12.64; C -5.37 -0.01 12.66; C 5.37 -0.01 12.66; Si 7.17 0.00 12.01"}, "run_times": ["relaxations with the learned potential PET-MAD, which propose the guest's sites, 3 runs (108 to 156 atoms): 131 to 211 s each on 16 vCPUs (AMD EPYC, Intel Xeon).", "r²SCAN relaxation, 5 runs (108 to 156 atoms): 153 to 916 s each on 8 vCPUs (AMD EPYC, Intel Xeon).", "r²SCAN single point, with a search for lower electronic states, in the DFT code (108 atoms): 36 s on one H200.", "r²SCAN single point, with a search for lower electronic states, in the DFT code, 2 runs (108 to 156 atoms): 611 to 1,342 s each on 16 vCPUs (AMD EPYC, Intel Xeon).", "PBEsol stresses of the perfect crystal, for its lattice, in the DFT code (1 atoms): 6 s on 16 vCPUs (AMD EPYC).", "PBEsol single point, with a search for lower electronic states, in the DFT code, 4 runs (108 to 156 atoms): 121 to 702 s each on 16 vCPUs (AMD EPYC, Intel Xeon).", "RPBE stresses of the perfect crystal, for its lattice, in the DFT code (1 atoms): 5 s on 16 vCPUs (AMD EPYC).", "RPBE single point, with a search for lower electronic states, in the DFT code, 4 runs (108 to 156 atoms): 157 to 1,850 s each on 16 vCPUs (AMD EPYC, Intel Xeon).", "r²SCAN relaxation, 9 runs (156 to 157 atoms): 578 to 2,807 s each on 16 vCPUs (AMD EPYC, Intel Xeon).", "r²SCAN single point, with a search for lower electronic states, in the DFT code, 4 runs (156 atoms): 544 to 1,086 s each on 32 vCPUs (AMD EPYC, Intel Xeon).", "r²SCAN relaxation, 4 runs (156 to 157 atoms): 27 to 32 s each on one H100.", "r²SCAN single point, with a search for lower electronic states, in the DFT code, 7 runs (156 to 157 atoms): 61 to 125 s each on one H100.", "PBEsol single point, with a search for lower electronic states, in the DFT code, 3 runs (156 to 157 atoms): 29 to 41 s each on one H100.", "RPBE single point, with a search for lower electronic states, in the DFT code, 3 runs (156 to 157 atoms): 36 to 41 s each on one H100."]}